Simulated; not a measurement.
{"formula": "La2CoRuSi2", "space_group": "P-4m2", "property": "orbital make-up of the electronic states", "method": {"name": "r²SCAN, with Löwdin's projections of the states", "program": "our DFT code", "known_error": "In our tests on 61 crystals, our DFT code and VASP agreed within 0.05 eV on a centre and 1 point on a share nine times in ten, but another choice of orbitals often changes a share by 10 to 60% of itself, and typically moves a centre by 0.1 eV, or by 0.3 for an early metal's d and 0.7 for a metal's p."}, "notes": ["Our DFT code projects the states on free atoms' orbitals, made orthogonal by Löwdin's method, and our own script averages over energy, so counts and shares are approximate.", "A shell's centre is the mean energy of the middle 80% of its filled states, over all its element's atoms, and its marks are the means around their 10% and 90% points. Its count includes its share of the bonds, so a formally empty shell has one too.", "Energies are from the Fermi level, and states are counted down to −12 eV, or −17 for La 5d and Si 3p. A shell may have gaps between its marks, so its centre is a mean and needn't be a level. Weight in a distant band can pull a mark far out, and the centre too.", "Densities of states are of both spins, and are converged to about 5%, except beside narrow peaks and in dips. Those at the Fermi level are averaged over about 0.1 eV, so beside a steep edge they take in its tail.", "The rest of the states lies in shells that aren't named, such as most elements' outer s, or in no orbital, as between the atoms. Most metals' empty p shells aren't projected on, so their neighbours' counts and shares take in part of that weight.", "The d shell of La is wide enough to take in part of the neighbours' states, so its weight in the filled states and at the Fermi level can be too high.", "The f shell of La is empty in the free atom, so its count is mixed in from other states, and its weight in the filled states and at the Fermi level depends much on the projection.", "The remaining notes are on the crystal's structure and ground state.", "r²SCAN puts the magnetic metals Cr, Fe and Co too low in energy beside many of their compounds, so one that has been made can seem unstable, most of all where that element is among its competing phases."], "values": {"filled_shells": {"La 5d": {"electrons_per_atom": 2.3, "centre_eV": -1.95, "lower_mark_eV": -6.3, "upper_mark_eV": -0.3}, "La 4f": {"electrons_per_atom": 0.2, "centre_eV": -1.77, "lower_mark_eV": -4.8, "upper_mark_eV": -0.3}, "Co 3d": {"electrons_per_atom": 7.9, "centre_eV": -1.74, "lower_mark_eV": -3.4, "upper_mark_eV": -0.8}, "Ru 4d": {"electrons_per_atom": 7.4, "centre_eV": -2.82, "lower_mark_eV": -5.2, "upper_mark_eV": -1.1}, "Si 3p": {"electrons_per_atom": 2.8, "centre_eV": -3.05, "lower_mark_eV": -5.0, "upper_mark_eV": -1.0}}, "states_at_the_fermi_level_per_eV_per_atom": 0.37, "mean_states_per_eV_per_atom_in_ranges_from_the_fermi_level": {"−1.5 to 0 eV": 0.99, "−0.3 to 0 eV": 0.55, "0 to 0.3 eV": 0.31, "0 to 1.5 eV": 0.81}, "shares_at_the_fermi_level_percent": {"La 5d": 50, "Si 3p": 15, "Ru 4d": 12, "Co 3d": 10, "La 4f": 5, "the rest": 8}, "states_at_the_fermi_level_per_eV_per_atom_of_its_element": {"La 5d": 0.56, "La 4f": 0.051, "Co 3d": 0.22, "Ru 4d": 0.26, "Si 3p": 0.17}}, "structure": {"cell": {"a": 4.1, "c": 7.403}, "sites": [["La", "2g", 0, 0.5, 0.3112], ["Co", "1a", 0, 0, 0], ["Ru", "1b", 0.5, 0.5, 0], ["Si", "2g", 0, 0.5, 0.8385]], "relaxed_in": "r²SCAN", "starting_structure": "a calculated one from the Open Quantum Materials Database"}, "ground_state": {"method": "r²SCAN", "program": "our DFT code", "energy_above_hull_meV_per_atom": 8, "magnetic_order": "none"}, "notes_on_the_results": {"notes": ["Within 1.5 eV of the Fermi level the density of states, per eV and atom and averaged over about 0.1 eV, is highest (1.84) at −1.20 eV. It stays above half of that from −1.88 to −1.02 eV, which reaches beyond those 1.5 eV. Within 1.5 eV of the Fermi level it is lowest (0.20) at +0.35 eV."]}, "run_times": {"this_property": ["Our DFT code, r²SCAN single point with density of states (6 atoms, 405 k-points, 2,304-point k-mesh for the density of states): 55 s on 4 vCPUs (AMD EPYC)."]}}